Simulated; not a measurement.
{"material": "amorphous Ti₀.₈Al₀.₂O₁.₉ on GaAs", "family": "amorphous insulators on silicon, germanium and other cubic channels", "design": {"channel": "GaAs", "host": "Ti", "guest": "Al", "share": 0.2, "nitrogen": 0}, "what": "one cell of amorphous Ti₀.₈Al₀.₂O₁.₉", "formula": "Al8Ti32O76", "method": "Quenched from the melt with the learned potential PET-MAD, which also gave the vibrations, and relaxed with its cell in r²SCAN (our DFT code). The gap with vibrations is from one snapshot, so its difference from the gap at rest is noisy. A gap is at Γ. It passes over one filled level for every 20 anions, and up to as many empty ones that are spread over fewer than ten atoms. The number of empty levels that are passed over is 2 in r²SCAN, 1 in HSE06, and in dielectric-dependent PBE0 1 at rest and 2 in the snapshot. So those four gaps may not all end on the same level. With 1 empty level passed over in each, and the same filled ones, the gaps would be 3.46, 4.71, 5.32 and 4.81 eV. Our DFT code is version 0.2.0, and VASP is version 6.6.1, in our patched build r10. PET-MAD gives forces in two ways, as the gradient of its energy and by a quicker direct prediction, which needn't agree with it. This cell was quenched with the gradient, and the glasses in the method's own check against measurements with the direct forces. The optical permittivity is from r²SCAN in VASP.", "check_against_measurements": {"summary": "This method failed its check, against internal photoemission from one group on 12 channels and photoemission from seven groups on silicon. Between channels, a change in the insulator's conduction edge over the channel's valence edge was 0.68 eV off (root mean square), where 0.5 was allowed and predicting no change gives 0.70. A change of insulator was 0.69 eV off for electrons, against 0.64, and 0.87 for holes, against 0.92. Without silica, both were about twice as far off as predicting no change. Against internal photoemission, the conduction edges of insulators other than silica lay 0.5 eV too low on silicon, on average, and 0.5 eV too high on germanium. Barriers for holes were 0.7 eV too high on average, and Al₂O₃'s and HfO₂'s on silicon 0.9 to 2.3 eV too high. Nine of the alloy channels weren't compared, SiGe among them. The channel's gap, which the barrier for electrons subtracts, is unchecked, as are the density, the permittivity and the bonds.", "properties": {}}, "caveats": ["By our own rule, a cell is partly crystallised if its cations' strongest Bragg peak is over half a perfect crystal's. Glassy ones have 0.15 to 0.4 of it, and some lie between.", "The hybrid's gaps of these glasses can miss those of real films by about 2 eV either way. Silica's is 9.9 eV against a measured 8.9 (Afanas'ev and Stesmans, 2000)."], "quench_ps": 14.1, "partly_crystallised": false, "density_g_cm3": 3.162, "optical_permittivity_zz": 4.278, "gap_ev": {"r2scan": 3.481, "hse06": 4.706, "dielectric_dependent_pbe0": 5.317, "dielectric_dependent_pbe0_with_vibrations": 4.905}, "cations": {"Al": {"anions_around": 4.5, "median_bond_angstrom": 1.799}, "Ti": {"anions_around": 5.156, "median_bond_angstrom": 1.89}}, "largest_force_left_ev_angstrom": 0.048, "structure_from_learned_potential": {"lattice_angstrom": [[11.665, 0.0, 0.0], [0.0, 11.665, 0.0], [0.0, 0.0, 11.665]], "sites_fractional": [["O", 0.8331, 0.4839, 0.2104], ["Ti", 0.2292, 0.9003, 0.753], ["O", 0.7086, 0.2344, 0.8], ["Ti", 0.6694, 0.2366, 0.4368], ["Ti", 0.273, 0.9973, 0.4515], ["O", 0.8508, 0.8027, 0.7325], ["O", 0.2825, 0.8712, 0.8943], ["Ti", 0.5498, 0.0235, 0.4058], ["Al", 0.3351, 0.7497, 0.5966], ["O", 0.1706, 0.7275, 0.0738], ["O", 0.5293, 0.6901, 0.0466], ["O", 0.155, 0.3226, 0.9341], ["O", 0.7114, 0.082, 0.4172], ["O", 0.6255, 0.6523, 0.8283], ["Ti", 0.8808, 0.8689, 0.0857], ["O", 0.866, 0.0239, 0.0817], ["O", 0.7641, 0.6208, 0.0024], ["Ti", 0.9681, 0.5271, 0.6406], ["O", 0.938, 0.8076, 0.9595], ["O", 0.4371, 0.518, 0.317], ["O", 0.9759, 0.1282, 0.2683], ["Ti", 0.2158, 0.398, 0.8152], ["O", 0.6814, 0.8618, 0.8812], ["Ti", 0.7161, 0.7782, 0.271], ["O", 0.124, 0.1159, 0.6985], ["O", 0.4516, 0.8072, 0.7005], ["Ti", 0.754, 0.9297, 0.7634], ["Al", 0.1038, 0.4339, 0.4247], ["O", 0.4099, 0.4159, 0.5309], ["Ti", 0.4181, 0.4163, 0.6859], ["O", 0.9465, 0.2256, 0.756], ["Al", 0.4809, 0.9549, 0.6861], ["Ti", 0.1291, 0.224, 0.3168], ["O", 0.9172, 0.9442, 0.3925], ["O", 0.2357, 0.7432, 0.7164], ["Ti", 0.81, 0.3113, 0.7059], ["O", 0.0745, 0.9118, 0.7858], ["O", 0.2261, 0.493, 0.1505], ["O", 0.8639, 0.0195, 0.8186], ["O", 0.0505, 0.5507, 0.5034], ["Ti", 0.2236, 0.222, 0.0314], ["O", 0.3956, 0.9787, 0.3474], ["Ti", 0.8293, 0.7596, 0.5641], ["O", 0.5159, 0.2115, 0.945], ["Ti", 0.4405, 0.8783, 0.2226], ["O", 0.2775, 0.8936, 0.5734], ["Ti", 0.3638, 0.5426, 0.4525], ["Ti", 0.1031, 0.7183, 0.4399], ["O", 0.5209, 0.976, 0.5425], ["O", 0.9992, 0.5539, 0.0487], ["O", 0.029, 0.6605, 0.7552], ["O", 0.946, 0.1414, 0.539], ["Ti", 0.5696, 0.1752, 0.8057], ["Ti", 0.3264, 0.9497, 0.0206], ["O", 0.5908, 0.897, 0.2949], ["O", 0.0945, 0.6784, 0.2898], ["O", 0.5972, 0.0222, 0.7566], ["O", 0.1287, 0.1949, 0.1507], ["O", 0.6644, 0.7492, 0.6156], ["Ti", 0.8676, 0.5999, 0.114], ["O", 0.2669, 0.2818, 0.2989], ["O", 0.9376, 0.3746, 0.6062], ["O", 0.1505, 0.8695, 0.3698], ["O", 0.2061, 0.5591, 0.9004], ["O", 0.8715, 0.7354, 0.1982], ["O", 0.7178, 0.2782, 0.5763], ["O", 0.7846, 0.9432, 0.5955], ["O", 0.7673, 0.7693, 0.413], ["O", 0.0298, 0.907, 0.182], ["Ti", 0.6588, 0.7365, 0.9724], ["Ti", 0.0443, 0.2325, 0.6141], ["Ti", 0.5046, 0.6123, 0.1799], ["O", 0.6007, 0.4285, 0.9358], ["O", 0.0493, 0.1136, 0.9585], ["O", 0.3422, 0.3007, 0.0938], ["O", 0.4623, 0.4674, 0.1203], ["O", 0.4693, 0.9298, 0.0771], ["O", 0.275, 0.907, 0.1663], ["Al", 0.3242, 0.1645, 0.6727], ["Ti", 0.8795, 0.3436, 0.2427], ["Ti", 0.8455, 0.032, 0.4886], ["Ti", 0.3303, 0.4153, 0.2272], ["O", 0.8901, 0.2714, 0.1049], ["O", 0.7225, 0.8351, 0.1012], ["O", 0.2943, 0.0931, 0.9818], ["O", 0.238, 0.48, 0.3769], ["O", 0.2535, 0.295, 0.7025], ["O", 0.7579, 0.2997, 0.3284], ["O", 0.8435, 0.6085, 0.5964], ["O", 0.3784, 0.3935, 0.8651], ["O", 0.3537, 0.0263, 0.7373], ["O", 0.0261, 0.3658, 0.3091], ["O", 0.2489, 0.6772, 0.4901], ["Ti", 0.1508, 0.5781, 0.0433], ["Al", 0.1748, 0.6094, 0.7588], ["Al", 0.0375, 0.9875, 0.3176], ["Ti", 0.0084, 0.0848, 0.8145], ["O", 0.5539, 0.4971, 0.7035], ["O", 0.3104, 0.1183, 0.5296], ["O", 0.464, 0.2382, 0.7018], ["O", 0.447, 0.6514, 0.5519], ["O", 0.1498, 0.0768, 0.3777], ["O", 0.0991, 0.4675, 0.7302], ["O", 0.79, 0.4506, 0.768], ["Ti", 0.555, 0.6795, 0.6792], ["Al", 0.9768, 0.79, 0.8121], ["O", 0.5278, 0.181, 0.401], ["O", 0.6423, 0.6459, 0.247], ["Al", 0.6579, 0.5036, 0.8217], ["Ti", 0.9676, 0.1381, 0.1054], ["Ti", 0.4734, 0.3626, 0.9844], ["Ti", 0.1475, 0.8048, 0.2073], ["O", 0.1203, 0.2939, 0.486], ["O", 0.9866, 0.7722, 0.527], ["O", 0.4094, 0.7296, 0.2385], ["O", 0.305, 0.5244, 0.7061]]}, "structure_after_r2scan": {"lattice_angstrom": [[11.441, -0.057, 0.134], [-0.057, 11.757, -0.435], [0.134, -0.435, 11.588]], "sites_fractional": [["O", 0.8153, 0.4757, 0.1863], ["Ti", 0.2455, 0.8938, 0.7602], ["O", 0.7155, 0.2508, 0.813], ["Ti", 0.6657, 0.2338, 0.4467], ["Ti", 0.2772, 0.9853, 0.4511], ["O", 0.8633, 0.8123, 0.7398], ["O", 0.3096, 0.8753, 0.8986], ["Ti", 0.5496, 0.0164, 0.4018], ["Al", 0.3429, 0.7495, 0.5928], ["O", 0.1805, 0.6837, 0.0778], ["O", 0.5175, 0.7487, 0.0895], ["O", 0.1568, 0.3645, 0.9458], ["O", 0.7139, 0.0803, 0.4167], ["O", 0.5946, 0.6748, 0.8516], ["Ti", 0.9148, 0.8487, 0.0938], ["O", 0.9011, 0.997, 0.066], ["O", 0.7424, 0.6211, 0.9844], ["Ti", 0.9542, 0.5345, 0.6429], ["O", 0.9544, 0.7797, 0.9602], ["O", 0.4292, 0.5205, 0.3149], ["O", 0.0051, 0.0976, 0.2516], ["Ti", 0.213, 0.3973, 0.8], ["O", 0.6823, 0.8781, 0.8968], ["Ti", 0.717, 0.7679, 0.2725], ["O", 0.0796, 0.0974, 0.6734], ["O", 0.4482, 0.8179, 0.7046], ["Ti", 0.7535, 0.9271, 0.7657], ["Al", 0.0947, 0.4276, 0.4326], ["O", 0.4456, 0.411, 0.5234], ["Ti", 0.446, 0.4202, 0.6817], ["O", 0.9432, 0.246, 0.7569], ["Al", 0.4857, 0.9599, 0.6832], ["Ti", 0.1288, 0.212, 0.3199], ["O", 0.9223, 0.9369, 0.3772], ["O", 0.2441, 0.7344, 0.7151], ["Ti", 0.8042, 0.3321, 0.7097], ["O", 0.0926, 0.9051, 0.7977], ["O", 0.1963, 0.4737, 0.162], ["O", 0.8552, 0.0343, 0.8203], ["O", 0.0473, 0.5532, 0.5087], ["Ti", 0.2049, 0.2393, 0.0254], ["O", 0.3988, 0.9683, 0.3405], ["Ti", 0.8314, 0.7658, 0.564], ["O", 0.5066, 0.2213, 0.934], ["Ti", 0.4499, 0.8725, 0.1975], ["O", 0.283, 0.8882, 0.5761], ["Ti", 0.3691, 0.5289, 0.4648], ["Ti", 0.1119, 0.7142, 0.4427], ["O", 0.5258, 0.9686, 0.5381], ["O", 0.9881, 0.5381, 0.0233], ["O", 0.0319, 0.6552, 0.7455], ["O", 0.9293, 0.1554, 0.5202], ["Ti", 0.5779, 0.1849, 0.7994], ["Ti", 0.3354, 0.9719, 0.0218], ["O", 0.595, 0.8879, 0.2894], ["O", 0.1059, 0.6625, 0.296], ["O", 0.6047, 0.0284, 0.754], ["O", 0.1119, 0.2298, 0.1482], ["O", 0.669, 0.7752, 0.6516], ["Ti", 0.8531, 0.5859, 0.0928], ["O", 0.2673, 0.2707, 0.2915], ["O", 0.9257, 0.3783, 0.6008], ["O", 0.1618, 0.8593, 0.3759], ["O", 0.2112, 0.5612, 0.8847], ["O", 0.8714, 0.7098, 0.194], ["O", 0.6986, 0.2863, 0.5925], ["O", 0.7977, 0.9429, 0.5961], ["O", 0.761, 0.766, 0.4186], ["O", 0.056, 0.8684, 0.1813], ["Ti", 0.6516, 0.7661, 0.9906], ["Ti", 0.0361, 0.2324, 0.6092], ["Ti", 0.4759, 0.6222, 0.1934], ["O", 0.5966, 0.4387, 0.9378], ["O", 0.051, 0.1479, 0.9519], ["O", 0.3404, 0.309, 0.0866], ["O", 0.4303, 0.5013, 0.101], ["O", 0.4805, 0.969, 0.0838], ["O", 0.2846, 0.9008, 0.1496], ["Al", 0.3357, 0.164, 0.672], ["Ti", 0.8629, 0.3507, 0.2494], ["Ti", 0.848, 0.0255, 0.481], ["Ti", 0.3137, 0.4129, 0.2275], ["O", 0.8637, 0.2442, 0.1298], ["O", 0.7414, 0.8329, 0.1118], ["O", 0.2749, 0.1035, 0.9867], ["O", 0.2389, 0.4623, 0.3916], ["O", 0.2258, 0.2616, 0.7148], ["O", 0.7435, 0.3159, 0.345], ["O", 0.8343, 0.6147, 0.5947], ["O", 0.3806, 0.3976, 0.8476], ["O", 0.3583, 0.0346, 0.7403], ["O", 0.0087, 0.3593, 0.3201], ["O", 0.2588, 0.6677, 0.4888], ["Ti", 0.1447, 0.5358, 0.0256], ["Al", 0.1801, 0.6016, 0.7443], ["Al", 0.0572, 0.9648, 0.3102], ["Ti", 0.9931, 0.1079, 0.8085], ["O", 0.5677, 0.5145, 0.7138], ["O", 0.3167, 0.1111, 0.5306], ["O", 0.4699, 0.2456, 0.6946], ["O", 0.458, 0.6477, 0.5598], ["O", 0.1616, 0.0673, 0.375], ["O", 0.0984, 0.4588, 0.7174], ["O", 0.7942, 0.4757, 0.7759], ["Ti", 0.5548, 0.6913, 0.6951], ["Al", 0.9906, 0.7888, 0.8122], ["O", 0.5258, 0.173, 0.4066], ["O", 0.628, 0.6437, 0.2461], ["Al", 0.6677, 0.5378, 0.8549], ["Ti", 0.9698, 0.1333, 0.1025], ["Ti", 0.4635, 0.3739, 0.9755], ["Ti", 0.1888, 0.768, 0.2082], ["O", 0.1196, 0.2889, 0.483], ["O", 0.9864, 0.7756, 0.5264], ["O", 0.3633, 0.7318, 0.2445], ["O", 0.3074, 0.506, 0.6827]]}, "run_times": ["r²SCAN and HSE06 on the channel's crystal in our DFT code (8 atoms): 46 s on 16 vCPUs (Intel Xeon).", "melt and quench of the insulator on the channel with PET-MAD, 10 runs (245 atoms): 819 to 1,539 s each on 16 vCPUs (AMD EPYC, Intel Xeon).", "r²SCAN relaxation of the stack in our DFT code, 10 runs (245 atoms): 288 to 1,048 s each on 16 vCPUs (AMD EPYC, Intel Xeon).", "melt, quench and vibrations of the glass with PET-MAD, on its energy's gradient, 6 runs (116 atoms): 3,878 to 4,154 s each on 4 vCPUs (AMD EPYC).", "r²SCAN relaxation of the glass in our DFT code, 6 runs (116 atoms): 166 to 371 s each on 16 vCPUs (AMD EPYC).", "levels of the glass in our DFT code, once with HSE06 and twice with dielectric-dependent PBE0, 6 runs (116 atoms): 384 to 989 s each on 16 vCPUs (AMD EPYC, Intel Xeon)."]}